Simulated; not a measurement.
{"material": "amorphous Y₀.₉Si₀.₁O₁.₅₅ on 4H-SiC", "family": "amorphous insulators on GaN and silicon carbide", "design": {"channel": "4H-SiC", "host": "Y", "guest": "Si", "share": 0.1, "nitrogen": 0}, "what": "band alignment of amorphous Y₀.₉Si₀.₁O₁.₅₅ on 4H-SiC(0001)", "method": "The line-up is the mean of 10 stacks in r²SCAN, and the insulator's edges are the median of 6 vibrating cells in dielectric-dependent PBE0. All were quenched with the learned potential PET-MAD. The channel's edges are HSE06's, with spin–orbit coupling. The code is our DFT code, but for the channel's lattice and spin–orbit shift and the permittivity, which are VASP's. The interfaces are abrupt, with no interlayer. A stack has a gap if r²SCAN gives it over 0.3 eV at its one k-point. The others are averaged in, and the barriers are unsound if they are the majority. The optical permittivity is from r²SCAN in VASP.", "check_against_measurements": {"summary": "Barriers for holes were compared with 18 photoemission values from three groups, mostly of simple oxides on GaN. A change of insulator within one group's values was 0.63 eV off, against 1.03 eV for predicting no change, but among the metal oxides alone it was hardly better than predicting no change. Barriers for electrons failed the same check (1.6 eV off, no better than no change), and oxynitrides, the interface's own dipole and the other properties are unchecked.", "properties": {"barrier for holes": {"bar": "missed, with an error in a change of 0.63 eV, where 0.5 was allowed and predicting no change gives 1.03", "least_change_taken_as_resolved": "0.65 eV"}}, "failed": {"barrier for electrons": "an error in a change of 1.63 eV, against a bar of 0.50 and 1.60 for predicting no change"}}, "known_limit": "Against 12 measured cases on GaN and SiC, ten of this method's conduction edges were within about 0.8 eV, as often high as low. MgO's was about 3 eV too low, and that of an oxide of Al and Ti 1.5 eV too high. So a change in the barrier for electrons between insulators was no better than predicting none.", "caveats": ["By our own rule, a cell is partly crystallised if its cations' strongest Bragg peak is over half a perfect crystal's. Glassy ones have 0.15 to 0.4 of it, and some lie between.", "The hybrid's gaps of these glasses can miss those of real films by about 2 eV either way. Silica's is 9.9 eV against a measured 8.9 (Afanas'ev and Stesmans, 2000), and MgO's barriers on GaN are 2.3 eV for holes and 0.1 for electrons, against a measured 1.2 and 2.8 (Supardan and colleagues, 2019)."], "percent_of_stacks_with_a_gap": 100.0, "channel_gap_ev": 3.137, "values": {"electron_barrier_ev": 0.667, "hole_barrier_ev": 2.22, "insulator_gap_ev": 6.024, "density_g_cm3": 4.807, "optical_permittivity": 3.648}, "standard_errors_of_sampling": {"electron_barrier_ev": 0.197, "hole_barrier_ev": 0.178, "insulator_gap_ev": 0.098, "density_g_cm3": 0.027, "optical_permittivity": 0.018}, "partly_crystallised_but_counted_with_the_rest": {"stacks": "1 of 10", "cells_of_the_glass": "0 of 6"}, "definitions": "The barrier for holes is the channel's valence edge less the insulator's, and that for electrons is the insulator's conduction edge less the channel's. By our own rule, the glass's valence edge passes over one filled level for every 20 anions, which in oxides usually puts it 0.2 to 0.7 eV under the highest, and with nitrogen can put it further. Its conduction edge passes over up to as many empty levels that are spread over fewer than ten atoms.", "run_times": ["r²SCAN and HSE06 on the channel's crystal in our DFT code (8 atoms): 8 s on 16 vCPUs (Intel Xeon).", "melt, quench and vibrations of the glass with PET-MAD, 6 runs (102 atoms): 940 to 2,115 s each on 4 vCPUs (AMD EPYC, Intel Xeon).", "r²SCAN relaxation of the glass in our DFT code, 6 runs (102 atoms): 167 to 469 s each on 16 vCPUs (AMD EPYC, Intel Xeon).", "levels of the glass in our DFT code, once with HSE06 and twice with dielectric-dependent PBE0, 6 runs (102 atoms): 212 to 444 s each on 16 vCPUs (AMD EPYC, Intel Xeon).", "melt and quench of the insulator on the channel with PET-MAD, 10 runs (277 atoms): 770 to 5,447 s each on 16 vCPUs (AMD EPYC, Intel Xeon).", "r²SCAN relaxation of the stack in our DFT code, 10 runs (373 atoms): 178 to 652 s each on 16 vCPUs (AMD EPYC, Intel Xeon)."]}